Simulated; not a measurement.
{"title": "Selective deposition: HfCl₄ [hafnium tetrachloride] on a layer of the inhibitor SiMe₃(NMe₂) [(dimethylamino)trimethylsilane] on a disordered RuO₂ layer on Ru(0001), with 3.8 OH per nm² (a model of ruthenium's native oxide)", "layer": {"each_molecule_binds_by": "SiMe₃(NMe₂) + H* → SiC₃H₉* + C₂H₇N", "molecules_in_the_full_cell": 4, "molecules_per_nm2": 2.5, "note": "The layer is taken as given here, whether or not it would form and last at a process's temperature."}, "notation": "A star marks what is bound to the surface, and an inhibitor's group is written as its formula in square brackets.", "series": [{"series": "Selective deposition: HfCl₄ [hafnium tetrachloride] on a layer of SiMe₃(NMe₂) [(dimethylamino)trimethylsilane] on each surface", "what_changes": "the surface"}, {"series": "Selective deposition: each precursor on a layer of SiMe₃(NMe₂) [(dimethylamino)trimethylsilane] on a disordered RuO₂ layer on Ru(0001), with 3.8 OH per nm² (a model of ruthenium's native oxide)", "what_changes": "the precursor"}, {"series": "Selective deposition: HfCl₄ [hafnium tetrachloride] on a layer of each inhibitor on a disordered RuO₂ layer on Ru(0001), with 3.8 OH per nm² (a model of ruthenium's native oxide)", "what_changes": "the inhibitor"}], "method": {"slab": "The slab has 3 atomic layers of the metal, of which the lowest is held at the bulk's places, under 16 formula units of RuO₂ that a learned potential cooled from 1400 K. r²SCAN+rVV10 chose the places of three split water molecules, and then relaxed shaken forms and the potential's annealed ones, until 60 further shakes gained under 0.02 eV. Learned potentials proposed the layer's packing. For this record DFT relaxed all but the 25 held atoms of the slab's 180 (Ru₉₁Si₄C₁₂H₃₈O₃₅), in a periodic cell of 13.49 by 13.49 Å at 120° (1.57 nm²) that is 30 Å high. Those atoms and that height are the full layer's.", "dft": "Plane-wave PAW DFT, with a cutoff of 540 eV (around which the plane waves fade out), the single k-point (0.25, 0.25), Gaussian smearing of 0.2 eV and a dipole correction. Each gas is one molecule in a box, at the same cutoff. Structures were converged on r²SCAN+rVV10's own forces, to 0.05 eV/Å, or at worst 0.1, unless a doubt says otherwise, by our optimiser, in which a learned potential only chooses the next point. Each energy is then a single point with a search for lower electronic states, magnetic ones included. The values in optB88-vdW and rev-vdW-DF2 are such single points on r²SCAN+rVV10's structures, and not those methods' own minima or saddles.", "search": "The structures were proposed by the potential PET-MAD (PET-MAD-S 1.6, learned from r²SCAN without spin), with D3(BJ) added. For binding, the whole precursor was dropped on the layer from up to 30 starts, and the lowest were briefly annealed with the layer. A reaction's own start counts as bound too, unless the potential's way in to it has a hump that would hinder it. A lower start behind such a hump is noted, or listed as a reaction if it binds by over 1.8 eV. Each search's energies count from the lowest, in DFT, of a few forms of the layer alone, among them any lower one that it had itself made. These reactions were searched, unless a note says otherwise: the sort that is fastest on the clean face and up to two others, at the roomiest places that the layer leaves, and the likeliest of a few sorts of attack on the inhibitor. For each, the precursor was lowered into the layer from up to 30 starts, held with its bonds half made, and annealed. The lowest structures were climbed to saddles, or scanned along those bonds. Where the top was low, the precursor was also drawn back out by stages, to look for a higher point on its way in. DFT then converged the best path's top and its products, but didn't follow the path between them. A saddle has a negative curvature in DFT along the reacting bonds, and may have soft unstable motions besides. Where none was reached, the top is a structure that springs held, without the springs' energy, which can lie above or below the true saddle. Where the way in has a top too, the values are for the one whose free energy at 500 K is estimated to be higher, and each rate takes whichever is higher by its own method and temperature. A second learned potential also annealed some of the best structures, and its structure is used where DFT found that clearly lower. A lower pose or path, or another reaction altogether, may exist.", "warnings": "The optimiser's points go through the program's interface for dynamics, which can warn of a trajectory's energy whenever the search jumps to an unrelated structure. A real change of electronic state at a given structure shows against its single point, and is then listed as a doubt.", "states": "All of these are r²SCAN+rVV10's, unless a key names another method. An atom's number is its place in the cell, and a bonded neighbour is any atom within about 1.3 times the sum of the covalent radii, which at a saddle can be a mere contact. Energies count from the surface before the step, with any arriving gas far away. Atoms' moments are Hirshfeld's. The dipole is the whole cell's, and is positive where its positive end is on top. The room above a site is the mean distance to the inhibitors' nearest heavy atom from points 1.5, 3 and 4.5 Å above it, each counted up to 6 Å. Positions are those of the precursor and the atoms that hold it, with the vacuum along +z.", "rates": "Rates are by transition-state theory, from each named method's energies on r²SCAN+rVV10's structures, with a value for each temperature. The spread is the range of the methods' logarithms. rev-vdW-DF2 and optB88-vdW are close kin, so their agreement shows little. Gases are ideal, with their translation, rigid rotation, symmetry number and spin. Vibrations from the clean face are r²SCAN+rVV10's harmonic ones for the same sort of state without the inhibitor, so they leave out any entropy that crowding takes. Estimated vibrations come from a rule of ours, which turns a gas's rigid motions into soft vibrations and is fitted to calculated ones, so their prefactors are only typical ones. On 919 calculated states, most of them outside that fit, it misses the free energy's thermal part by 12% on average (about 13-fold in a rate at 280 °C), and by far more with bulky ligands, so it's shifted to match a like calculated state where there is one. Every site is taken to cover 0.2 nm², to match the calculated one, to ignore its neighbours and to trap each molecule that strikes it while it's empty. Desorption follows from that by detailed balance. “At once” marks a constant over kT/h, about 10¹³ s⁻¹, where this theory fails and no spread is given. A reaction's rate is how fast an unreacted site is converted for good, if that were its only reaction. A product can fall back until its by-product leaves, or until a further step uses it up, which is assumed to take a second. Only the time that a site spends unreacted is counted, so a rate can exceed that step's. A reaction with no barrier, whose product lies below the bound molecule, is taken straight from the gas, with no wait as that molecule, so its rate is an upper limit. The rate includes the wait for a molecule, so it can't exceed the collisions, and methods that all reach that limit may still differ on the barrier. Tunnelling, other conformers and a weakly bound molecule's free gliding are left out, so the spread isn't the whole error. These are single steps on an ideal face, and not rates of growth. An unbonded top on the way in has a loose molecule's estimate, plus 0.14 eV at 500 K, which is the mean excess of six such tops' own vibrations on oxides."}, "known_errors": ["This method's transition states missed our check against measurements: r²SCAN+rVV10 put 18 of 19, mostly of small molecules on silicon and metals, lower against the gas than experiments do, and was off by 0.38 eV on average (76% of their mean size, or 3.7 decades in a rate at 250 °C), and rev-vdW-DF2 by 0.30 eV (59%). A second check judged r²SCAN+rVV10's mean errors by pass marks that we fixed beforehand. Its measurements are mostly of small molecules, and its desorptions mostly of weakly bound ones, near 200 K. The 55 free-energy barriers to desorption from metals were 22% off, mostly too high, which passes, but is no better than guessing one value for all (rev-vdW-DF2 was 30% off, mostly too low, and misses). Without Au and Ag r²SCAN+rVV10's error is 32%, which would miss. The 31 on bare oxides and graphite were 18% off, which passes (rev-vdW-DF2 was 29% off, and misses). The 20 prefactors of desorption were 1.5 decades off, mostly too high, which only just passes, but is no better than guessing one value for all. The 16 free-energy barriers to a first reaction on metals were 26% off, mostly too low, which misses (rev-vdW-DF2 was 26% off, mostly too low, and misses). The 14 free-energy barriers to a layer's decomposition on metals were 51% off, mostly too high, which misses, and is no better than guessing one value for all (rev-vdW-DF2 was 50% off, and misses). The worst was four times too high, in a perfect layer that left its fragments no free site, and 3 more layers gave no value. The 10 chances that a precursor reacts at a collision were 4.2 decades off, too high in 8, which misses, and is no better than guessing one value for all (rev-vdW-DF2 was 4.0 decades off, too high in 8, and misses). About half of those references are our estimates from the dose that saturates a face, whereas the calculation is for its best site. The 12 chances that H₂ or CH₄ reacts at a collision with a metal were 1.6 decades off, too high in 12, which passes (rev-vdW-DF2 was 1.0 decades off, too high in 10, and passes). The 43 full layers' densities were 27% off, which misses. On metals the outcome was right for 42 of 43 molecules that react on heating, and 18 of 27 that leave whole, which misses. Another 5 of its slowest cases hadn't ended. No rate was checked for a precursor of Mo, Ru or Hf, on a native oxide, or for any precursor on a layer.", "The layer is one packing in a small periodic cell, on an ideal slab, and a missing molecule repeats in every cell. A real layer has a range of gaps, and boundaries and dirt, and can spread aside to make room. A co-reactant can also change it, as by hydrolysing a silane's remaining ligands. So these numbers don't say whether a real film grows. No barrier in a layer has been checked against a measurement.", "Forty cases on layers were searched again, from another seed and with twice the effort. In r²SCAN+rVV10, 76 bound states moved by 0.06 eV on average (5% of the binding), and three were lower by 0.2 to 0.9 eV. 126 reactions' tops moved by 0.15 eV (13% of their mean distance from the gas's level): 12 were lower by 0.2 to 1.3 eV, and 14 higher by 0.2 to 1.0. So the fastest rate at 250 °C moved over a hundredfold on 17 of 75 faces. Both searches share their potentials and their rules for sites, and can miss the same path.", "Outside the rates, energies are electronic ones, extrapolated to no smearing, with no zero-point, thermal or entropy terms and no spin–orbit coupling. They hold for this slab and coverage, and the slab's size wasn't varied for this case.", "These are calculated steps on ideal slabs, and no forecast of whether or where a film grows, even where the methods agree. A rule that we built on such steps called 22 of 50 published cases of selective deposition rightly (44%), where always saying “no selectivity” gets 25."], "on_the_full_layer": {"the_layer_alone": {"room_above_the_roomiest_site_Å": 2.9, "moments_muB": {"cell": -2.31}, "work_function_eV": 4.92, "cell's_moment_by_method_muB": {"r²SCAN+rVV10": 2.3, "rev-vdW-DF2": 0.0, "optB88-vdW": 0.1}, "dipole_e_Å": 0.3}, "binding": {"value": {"quantity": "adsorption energy of the whole precursor, which is negative where it binds", "eV": {"r²SCAN+rVV10": -0.45, "optB88-vdW": -0.54, "rev-vdW-DF2": -0.35}, "agreement": "The slab's 3 methods with dispersion agree on the sign, and span 0.19 eV, or 42% of r²SCAN+rVV10's value."}, "held_by": "no bond or hydrogen bond, going by distances", "shortest_distances_Å": {"its Hf to an inhibitor's H": 3.17}, "height_of_its_Hf_above_the_undisturbed_layer's_highest_heavy_atom_Å": 2.0, "bader_charge_of_the_bound_molecule_e": 0.0, "notes": ["In optB88-vdW the atoms' moments differ much from r²SCAN+rVV10's in the bound precursor and the layer alone.", "In rev-vdW-DF2 the atoms' moments differ much from r²SCAN+rVV10's in the bound precursor and the layer alone."]}, "reactions": [{"sort": "scission of its Hf–Cl bond", "equation": "HfCl₄ → HfCl₃* + Cl*", "outcome": "Its products didn't keep their bonds as DFT relaxed them."}, {"sort": "exchange of its Cl with the face's O–H", "equation": "O–H* + HfCl₄ → O–HfCl₃* + HCl, where the product has changes beyond this equation (1 more Cl parted from the Hf)"}, {"sort": "an attack across the Si–O bond that anchors the inhibitor", "equation": "O–[C₃H₉Si]* + HfCl₄ → O–HfCl₃* + [C₃H₉Si]Cl"}], "rates": {"celsius": [150, 250, 350], "gas_pressure_Pa": 10, "log10_collisions_with_a_site_per_second": [4.2, 4.1, 4.1], "the_whole_molecule": {"vibrations": "estimated", "entropy_of_adsorption_J_per_mol_K_at_250_C_and_1_bar": -164, "desorption": {"log10_rate_constant_per_second": {"r²SCAN+rVV10": [12.5, "at once", "at once"], "rev-vdW-DF2": ["at once", "at once", "at once"], "optB88-vdW": [11.4, 12.4, 13.0]}}, "log10_share_of_sites_taken_if_it_did_not_react": {"r²SCAN+rVV10": [-8.3, -9.2, -9.7], "rev-vdW-DF2": [-9.5, -10.1, -10.5], "optB88-vdW": [-7.2, -8.3, -9.0], "spread": [2.3, 1.8, 1.5]}}, "reactions": [{"equation": "O–H* + HfCl₄ → O–HfCl₃* + HCl, where the product has changes beyond this equation (1 more Cl parted from the Hf)"}, {"equation": "O–[C₃H₉Si]* + HfCl₄ → O–HfCl₃* + [C₃H₉Si]Cl, where the inhibitor's group is in square brackets", "vibrations": "estimated", "over_its_transition_state_from_the_bound_molecule": {"log10_prefactor_per_second_at_250_C": 10.9, "log10_rate_constant_per_second": {"r²SCAN+rVV10": [-16.0, -10.9, -7.4], "rev-vdW-DF2": [-19.4, -13.6, -9.7], "optB88-vdW": [-20.2, -14.2, -10.2], "spread": [4.2, 3.3, 2.8]}}, "log10_rate_per_site_per_second_if_it_were_the_only_reaction": {"r²SCAN+rVV10": [-24.4, -20.1, -17.1], "rev-vdW-DF2": [-28.9, -23.8, -20.2], "optB88-vdW": [-27.4, -22.5, -19.2], "spread": [4.5, 3.7, 3.1]}}]}}, "on_the_layer_with_one_molecule_missing": {"the_layer_alone": {"room_above_the_roomiest_site_Å": 5.1, "moments_muB": {"cell": -3.77}, "work_function_eV": 5.03, "cell's_moment_by_method_muB": {"r²SCAN+rVV10": 3.8, "rev-vdW-DF2": 0.0, "optB88-vdW": 0.1}, "dipole_e_Å": 0.21}, "binding": {"value": {"quantity": "adsorption energy of the whole precursor, which is negative where it binds", "eV": {"r²SCAN+rVV10": -2.49, "optB88-vdW": -2.38, "rev-vdW-DF2": -2.12}, "agreement": "The slab's 3 methods with dispersion agree on the sign, and span 0.37 eV, or 15% of r²SCAN+rVV10's value."}, "held_by": "bonding of its Hf to the face's O, bonding of its Cl to the face's Ru and hydrogen bonding of its Cl to the face's H", "shortest_distances_Å": {"its Cl to the face's Ru": 2.35, "its Hf to the face's O": 2.1}, "height_of_its_Hf_above_the_undisturbed_layer's_highest_heavy_atom_Å": -0.7, "bader_charge_of_the_bound_molecule_e": 0.15, "changes_among_the_surface's_own_bonds": "O108–Ru121 formed", "notes": ["In optB88-vdW the atoms' moments differ much from r²SCAN+rVV10's in the bound precursor and the layer alone.", "In rev-vdW-DF2 the atoms' moments differ much from r²SCAN+rVV10's in the bound precursor and the layer alone."]}, "reactions": [{"sort": "scission of its Hf–Cl bond", "equation": "HfCl₄ → HfCl₃* + Cl*", "outcome": "DFT converged a saddle. On the way in between the inhibitors, the potential found no hump that lay above both its own top of the reaction and a level 1.1 eV under the gas.", "doubts": ["Some of these results are doubtful; see the notes after them."], "values": [{"quantity": "energy of the saddle, from the layer and the gas apart", "eV": {"r²SCAN+rVV10": -0.97, "optB88-vdW": -0.89, "rev-vdW-DF2": -0.65}, "agreement": "The slab's 3 methods with dispersion agree on the sign, and span 0.32 eV, or 33% of r²SCAN+rVV10's value."}, {"quantity": "barrier, from the bound precursor to the saddle", "eV": {"r²SCAN+rVV10": 1.52, "optB88-vdW": 1.49, "rev-vdW-DF2": 1.48}, "agreement": "The slab's 3 methods with dispersion span 0.04 eV, or 3% of r²SCAN+rVV10's value."}, {"quantity": "reaction energy with all the products on the surface, from the layer and the gas apart", "eV": {"r²SCAN+rVV10": -3.01, "optB88-vdW": -2.61, "rev-vdW-DF2": -2.3}, "agreement": "The slab's 3 methods with dispersion agree on the sign, and span 0.71 eV, or 24% of r²SCAN+rVV10's value."}], "notes": ["optB88-vdW's values are less sure, since the program warned of the products on the surface (changed order, unconfirmed state).", "In optB88-vdW the atoms' moments differ much from r²SCAN+rVV10's in the reaction's top, the products on the surface and the layer alone.", "rev-vdW-DF2's values are less sure, since the program warned of the products on the surface (changed order, unconfirmed state).", "In rev-vdW-DF2 the atoms' moments differ much from r²SCAN+rVV10's in the reaction's top, the products on the surface and the layer alone."], "states": [{"state": "the reaction's top", "energy_eV": -0.97, "lengths_Å": {"Hf169–Cl171": 3.24, "Hf169–O116": 2.09, "Cl171–Ru85": 2.38}, "height_of_its_Hf_above_the_undisturbed_layer's_highest_heavy_atom_Å": -1.1, "bonded_neighbours_Å": {"Ru85": "O99 1.96, O102 1.97, O92 2.04, O84 2.15, Cl171 2.38, Ru54 2.73", "O116": "Ru103 2.00, Ru100 2.02, Hf169 2.09", "Hf169": "O116 2.09, O108 2.32, Cl170 2.34, Cl172 2.34, Cl173 2.37", "Cl171": "Ru85 2.38"}, "bader_charges_e": {"Ru85": 1.18, "O116": -1.06, "Hf169": 2.51, "Cl171": -0.49}, "moments_muB": {"cell": -4.18, "Ru85": -0.5, "O116": -0.02, "Hf169": 0.0, "Cl171": -0.02}, "work_function_eV": 5.77, "dipole_e_Å": -0.43}, {"state": "the products on the surface", "energy_eV": -3.01, "lengths_Å": {"Hf169–Cl171": 4.16, "Hf169–O116": 2.17, "Cl171–Ru85": 6.3}, "height_of_its_Hf_above_the_undisturbed_layer's_highest_heavy_atom_Å": -0.9, "bonded_neighbours_Å": {"Ru85": "O99 1.94, O102 1.95, O92 2.04, O84 2.15, Ru54 2.57", "O116": "Ru103 1.96, Ru100 2.02, Hf169 2.17", "Hf169": "O124 2.14, O108 2.17, O116 2.17, Cl173 2.37, Cl172 2.37, Cl170 2.41", "Cl171": "Ru91 2.43, Ru118 2.44"}, "bader_charges_e": {"Ru85": 1.08, "O116": -1.01, "Hf169": 2.59, "Cl171": -0.42}, "moments_muB": {"cell": -3.05, "Ru85": 0.44, "O116": -0.02, "Hf169": -0.01, "Cl171": 0.0}, "work_function_eV": 5.89, "dipole_e_Å": -0.54}], "notes_on_the_results": {"doubts": ["Its product is a lower form that another search met, perhaps at another place, and no path to that form was searched.", "The program warned of the electronic state or energy of the products on the surface (unconfirmed state)."]}}, {"sort": "the reaction of a pose as DFT relaxed it", "equation": "HfCl₄ → its products* (Hf–Cl parted)", "outcome": "A pose that the learned potential had reached from the gas, with springs keeping the precursor whole, reacted as DFT relaxed it. No barrier before that pose was searched for.", "doubts": ["Some of these results are doubtful; see the notes after them."], "values": [{"quantity": "reaction energy with all the products on the surface, from the layer and the gas apart", "eV": {"r²SCAN+rVV10": -3.01, "optB88-vdW": -2.61, "rev-vdW-DF2": -2.3}, "agreement": "The slab's 3 methods with dispersion agree on the sign, and span 0.71 eV, or 24% of r²SCAN+rVV10's value."}], "notes": ["optB88-vdW's values are less sure, since the program warned of the products on the surface (changed order, unconfirmed state).", "In optB88-vdW the atoms' moments differ much from r²SCAN+rVV10's in the products on the surface and the layer alone.", "rev-vdW-DF2's values are less sure, since the program warned of the products on the surface (changed order, unconfirmed state).", "In rev-vdW-DF2 the atoms' moments differ much from r²SCAN+rVV10's in the products on the surface and the layer alone."], "states": [{"state": "the products on the surface", "energy_eV": -3.01, "height_of_its_Hf_above_the_undisturbed_layer's_highest_heavy_atom_Å": -0.9, "bonded_neighbours_Å": {"Hf169": "O124 2.14, O108 2.17, O116 2.17, Cl173 2.37, Cl172 2.37, Cl170 2.41"}, "bader_charges_e": {"Hf169": 2.59}, "moments_muB": {"cell": -3.05, "Hf169": -0.01}, "work_function_eV": 5.89, "dipole_e_Å": -0.54}], "positions_Å": {"the products on the surface": "Ru91 9.26 2.76 13.89; O108 8.35 4.37 14.52; O116 7.24 6.76 14.66; Ru118 11.84 1.98 13.90; O124 5.73 4.80 15.07; Hf169 7.44 5.30 16.25; Cl170 5.96 6.60 17.64; Cl171 10.62 2.64 15.90; Cl172 9.53 6.14 16.99; Cl173 7.31 3.21 17.36"}, "notes_on_the_results": {"doubts": ["The program warned of the electronic state or energy of the products on the surface (unconfirmed state)."]}}], "not_searched": ["No further reaction was searched, since in the learned potential the precursor reacts freely with the face itself."], "rates": {"celsius": [150, 250, 350], "gas_pressure_Pa": 10, "log10_collisions_with_a_site_per_second": [4.2, 4.1, 4.1], "the_whole_molecule": {"vibrations": "estimated", "entropy_of_adsorption_J_per_mol_K_at_250_C_and_1_bar": -207, "desorption": {"log10_prefactor_per_second_at_250_C": 18.7, "arrhenius_activation_energy_eV_at_250_C": {"r²SCAN+rVV10": 2.4, "rev-vdW-DF2": 2.04, "optB88-vdW": 2.29}, "log10_rate_constant_per_second": {"r²SCAN+rVV10": [-9.9, -4.4, -0.7], "rev-vdW-DF2": [-5.5, -0.9, 2.2], "optB88-vdW": [-8.6, -3.4, 0.2], "spread": [4.4, 3.5, 2.9]}}, "log10_share_of_sites_taken_if_it_did_not_react": {"r²SCAN+rVV10": [0.0, 0.0, 0.0], "rev-vdW-DF2": [0.0, 0.0, 0.0], "optB88-vdW": [0.0, 0.0, 0.0], "spread": [0.0, 0.0, 0.0]}}, "reactions": [{"equation": "HfCl₄ → HfCl₃* + Cl*", "vibrations": "from the clean face and estimated", "over_its_transition_state_from_the_bound_molecule": {"log10_prefactor_per_second_at_250_C": 13.1, "log10_rate_constant_per_second": {"r²SCAN+rVV10": [-5.5, -2.0, 0.5], "rev-vdW-DF2": [-5.0, -1.6, 0.8], "optB88-vdW": [-5.2, -1.7, 0.7], "spread": [0.5, 0.4, 0.3]}}, "log10_rate_per_site_per_second_if_it_were_the_only_reaction": {"r²SCAN+rVV10": [-5.5, -2.0, 0.5], "rev-vdW-DF2": [-5.0, -1.6, 0.7], "optB88-vdW": [-5.2, -1.7, 0.6], "spread": [0.5, 0.4, 0.2]}}, {"equation": "HfCl₄ → its products* (Hf–Cl parted)", "note": "No barrier was found on the path to its product, so its rate is an upper limit.", "vibrations": "estimated", "log10_chance_that_a_colliding_molecule_reacts_before_it_leaves": {"r²SCAN+rVV10": [0.0, 0.0, 0.0], "rev-vdW-DF2": [0.0, 0.0, -0.9], "optB88-vdW": [0.0, 0.0, 0.0], "spread": [0.0, 0.0, 0.9]}, "log10_rate_per_site_per_second_if_it_were_the_only_reaction": {"r²SCAN+rVV10": [4.2, 4.1, 4.1], "rev-vdW-DF2": [4.2, 4.1, 3.2], "optB88-vdW": [4.2, 4.1, 4.1], "spread": [0.0, 0.0, 0.9]}}]}}, "notes_on_the_results": {"doubts": ["This is one patch of 1.6 nm², whose sites differ from each other and from other patches', and it has many forms of much the same energy. Its thickness and oxygen content were set, and not calculated. In r²SCAN+rVV10 some of its Ru have weak moments, which weren't checked against a measurement."]}, "run_times": ["annealing of the layer with the learned potential PET-MAD and D3(BJ), 2 runs (168 to 180 atoms): 402 to 496 s each on 16 vCPUs (AMD EPYC, Intel Xeon).", "search for the precursor's poses on the layer with the learned potential PET-MAD and D3(BJ), 2 runs (173 to 185 atoms): 768 to 1,700 s each on 16 vCPUs (AMD EPYC).", "search for the precursor's reaction in the layer with the learned potential PET-MAD and D3(BJ), 4 runs (173 to 185 atoms): 2,823 to 6,078 s each on 16 vCPUs (AMD EPYC).", "r²SCAN+rVV10 relaxation of a molecule in the DFT code, with the learned potential PET-MAD choosing the steps, 3 runs (2 to 14 atoms): 15 to 64 s each on 8 vCPUs (AMD EPYC, Intel Xeon).", "r²SCAN+rVV10 single point of a molecule in the DFT code, with a search for lower electronic states, 3 runs (2 to 14 atoms): 16 to 47 s each on 8 vCPUs (AMD EPYC, Intel Xeon).", "a run of the DFT code that needed more memory, 11 runs (171 to 185 atoms): 1,341 to 9,326 s each on 16 vCPUs (AMD EPYC, Intel Xeon).", "r²SCAN+rVV10 relaxation, with the learned potential PET-MAD choosing the steps, 6 runs (171 to 185 atoms): 1,350 to 5,006 s each on 32 vCPUs (AMD EPYC, Intel Xeon).", "anneals by molecular dynamics, and relaxations with a learned potential, and not DFT, 6 runs (173 to 185 atoms): 92 to 245 s each on one shared H100.", "r²SCAN+rVV10 single point, with a search for lower electronic states, 14 runs (168 to 185 atoms): 888 to 12,762 s each on 16 vCPUs (AMD EPYC, Intel Xeon).", "r²SCAN+rVV10 relaxation, with the learned potential PET-MAD choosing the steps, 12 runs (168 to 180 atoms): 1,278 to 7,480 s each on 16 vCPUs (AMD EPYC, Intel Xeon).", "r²SCAN+rVV10 search for a saddle in the DFT code, with the learned potential PET-MAD choosing the steps, 4 runs (185 atoms): 1,633 to 2,475 s each on 32 vCPUs (AMD EPYC, Intel Xeon).", "r²SCAN+rVV10 held relaxation, with the learned potential PET-MAD choosing the steps (185 atoms): 1,033 s on 32 vCPUs (AMD EPYC).", "rev-vdW-DF2 single point, with a search for lower electronic states, 14 runs (168 to 185 atoms): 572 to 4,246 s each on 16 vCPUs (AMD EPYC, Intel Xeon).", "optB88-vdW single point, with a search for lower electronic states, 14 runs (168 to 185 atoms): 873 to 9,932 s each on 16 vCPUs (Intel Xeon).", "rev-vdW-DF2 single point of a molecule in the DFT code, with a search for lower electronic states, 3 runs (2 to 14 atoms): 15 to 59 s each on 8 vCPUs (AMD EPYC, Intel Xeon).", "optB88-vdW single point of a molecule in the DFT code, with a search for lower electronic states, 3 runs (2 to 14 atoms): 11 to 61 s each on 8 vCPUs (AMD EPYC, Intel Xeon).", "r²SCAN+rVV10 search for a saddle in the DFT code, with the learned potential PET-MAD choosing the steps, 2 runs (173 atoms): 6,167 to 6,321 s each on 16 vCPUs (Intel Xeon)."]}